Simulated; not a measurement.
{"formula": "Eu2SI2", "space_group": "R-3m", "property": "relaxed structure and formation energy", "method": {"name": "r²SCAN+rVV10", "program": "our DFT code", "known_error": "On layered crystals in our tests, it missed measured formation enthalpies by 0.08 eV per atom and volumes by 1.9% on average. Its competing phases and elements may have used any of our builds. Put on one zero, their energies agreed within 0.13 meV per atom in nine of ten, but about one magnetic run in fifty ended in another state."}, "notes": ["A learned potential took the relaxation's first steps, and DFT finished it. No distortion of lower symmetry was looked for, except any that an order of spins or orbitals brings, so the crystal may be unstable against one.", "The values with spin–orbit coupling rest on a further run, with no atom moved and the spins started along c. All the others leave it out. In our tests on six compounds, our DFT code and VASP differed by 0.01 eV per atom on average in the coupling's effect on the formation energy.", "The hull is built from a list of measured and predicted phases of these elements, in the same method. Most of those were relaxed by a learned potential and then loosely by DFT, which in a few left the potential's cell as it was.", "Our list of phases has no other structure of this formula, so none was compared.", "r²SCAN can make the volume of a compound of divalent Eu 5% too small.", "r²SCAN+rVV10 can choose the wrong magnetic order, or give one to a crystal that really has none."], "caution": "Some of these results are doubtful; see the notes after them.", "structure": {"cell": {"a": 4.344, "c": 31.715}, "sites": [["Eu", "6c", 0, 0, 0.3842], ["S", "3a", 0, 0, 0], ["I", "6c", 0, 0, 0.2203]], "relaxed_in": "r²SCAN+rVV10", "before_relaxation": {"source": "a calculated one from the Alexandria database", "space_group": "R-3m", "cell": {"a": 4.392, "c": 33.82}, "sites": [["Eu", "6c", 0, 0, 0.3812], ["S", "3a", 0, 0, 0], ["I", "6c", 0, 0, 0.227]]}}, "values": {"formation_energy_eV_per_atom": -2.067, "energy_above_hull_meV_per_atom": 44, "cohesive_energy_eV_per_atom": 4.22, "band_gap_eV": 0.07, "gap_is_direct": false, "least_direct_gap_eV": 0.16, "density_g_per_cm3": 5.67, "volume_Å3_per_atom": 34.56, "magnetic_order": "ferromagnetic", "kind_of_order_is_decided_in_this_method": false, "net_moment_μB_per_formula_unit": 14.0, "formation_energy_with_spin_orbit_eV_per_atom": -2.056, "band_gap_with_spin_orbit_eV": 0.0, "dimensions_of_bonding": 2, "is_polar": false, "nearest_neighbours_Å": {"Eu–S": 2.98, "Eu–I": 3.19}, "neighbours": {"Eu": "3 S at 2.98 Å and 3 I at 3.19 Å [EuS₃I₃ octahedron, angles 86 to 94°]", "S": "6 Eu at 2.98 Å", "I": "3 Eu at 3.19 Å"}, "lowest_mixture_of_other_formulas": [{"formula": "EuI2", "space_group": "Pnma", "share_of_atoms": 0.6, "formation_energy_eV_per_atom": -1.856, "structure_is_from": "the Materials Project"}, {"formula": "EuS", "space_group": "Fm-3m", "share_of_atoms": 0.4, "formation_energy_eV_per_atom": -2.493, "structure_is_from": "the Materials Project"}], "energy_above_that_mixture_meV_per_atom": 44}, "notes_on_the_results": {"notes": ["Through its 3 S and 3 I, Eu shares edges with 9 Eu, and corners with 3 Eu (Eu–S–Eu 180°).", "The strongest bonds, judged by their lengths, form layers, and the shortest contact between those is I–I at 4.23 Å.", "The formation energy is relative to distorted bcc Eu (antiferromagnetic in r²SCAN+rVV10), orthorhombic S₈ and solid I₂.", "The magnetic order is undecided, since the lowest states are too close to rank with confidence.", "The band gap is indirect, from Γ to the zone-boundary point k = (0.5, 0, 0.5). Both edges of the gap belong to the majority spin. The least direct gap within one spin lies at the zone-boundary point k = (0.5, 0, 0.5). r²SCAN puts europium's filled 4f states too high, so the real gap may be much wider than r²SCAN's. Here k is in the reciprocal axes of the conventional cell.", "With spin–orbit coupling it has no gap, as the valence and conduction bands, of both spins together, overlap by at least 0.03 eV."]}, "run_times": {"relaxation_and_ground_state": ["The learned potential PET-OMat, first guess at the structure, which DFT may not use (5 atoms): 8 s on 4 vCPUs (AMD EPYC).", "Our DFT code, r²SCAN+rVV10 single point, 6 runs (5 atoms, spin-polarised): from 12 s (392 k-points) to 24 s (338 k-points, light settings) on 4 vCPUs, summing to 94 s.", "Our DFT code, r²SCAN+rVV10 single point, 7 runs (spin-polarised, light settings): from 6 s (10 atoms, 169 k-points) to 41 s (20 atoms, 108 k-points) on 16 vCPUs, summing to 2.3 min.", "Our DFT code, r²SCAN+rVV10 relaxation (5 atoms, 98 k-points, spin-polarised, 7 steps): 25 s on 4 vCPUs (Intel Xeon).", "Our DFT code, r²SCAN+rVV10 relaxation, 5 runs (spin-polarised): from 9 s (5 atoms, 121 k-points, 4 steps) to 20 s (5 atoms, 722 k-points, 2 steps) on 16 vCPUs, summing to 60 s.", "Our DFT code, r²SCAN+rVV10 single point with band energies, 3 runs (5 atoms, 722 k-points, spin-polarised): from 11 s (bands at 157 k-points) to 19 s (bands at 20 k-points) on 16 vCPUs, summing to 42 s.", "Our DFT code, r²SCAN+rVV10 single point with band energies (5 atoms, 200 k-points, bands at 11 k-points, spin-polarised): 20 s on 4 vCPUs (Intel Xeon).", "Our DFT code, r²SCAN+rVV10+SOC single point with band energies (5 atoms, 200 k-points, bands at 11 k-points): 19 s on 16 vCPUs (Intel Xeon).", "Together these used 78 vCPU-minutes."]}}